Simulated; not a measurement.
{"formula": "Fr3Am2Cl8", "space_group": "P-1", "property": "band gap", "method": {"name": "HSE06, without phonons or spin–orbit coupling", "program": "our DFT code", "known_error": "We have no test on such magnets, and in our tests on four magnetic dioxides of actinides HSE06 missed the measured gap by 0.3 eV on average."}, "notes": ["With americium this gap may depend on the code: in our one test, of its diiodide, VASP's was 0.4 eV narrower than our DFT code's.", "HSE06 with spin–orbit coupling isn't set up here for magnets.", "Spin–orbit coupling, which is left out, splits a partly filled f shell, and may change this gap markedly.", "Coordinates of k are in the reciprocal axes of the conventional cell.", "The remaining notes are on the crystal's structure and ground state.", "Nearly all the compounds of Am and Fr from which the hull is built are copies of like elements' compounds, so a missing competing phase is likelier than usual.", "A partly filled 5f shell has several states in r²SCAN, and a calculation can end in one that is up to 0.1 eV per atom above the lowest, with another gap and another ranking of the magnetic orders. In our tests, r²SCAN's volumes for metals with moments on americium ran from 4 to 15% too large. In our tests against measurement, r²SCAN bound trivalent americium too weakly, by about 0.8 eV for each Am atom, and tetravalent by 0.4. So it can make americium divalent where it really isn't.", "The ground state's moments on americium are the spins alone, without the orbital moments that spin–orbit coupling brings. In trivalent americium, the usual kind, the orbital moment cancels the spin, so americium may really have no moment.", "DFT can miss strong correlation in the 5f bands of americium, so the real states at the Fermi level may be quite different.", "Without a U, r²SCAN+rVV10 can turn an insulating oxide or halide with moments into a metal.", "r²SCAN+rVV10 can give a metal moments that are too large, or that the real one lacks, and can choose the wrong order."], "caution": "The crystal's structure or ground state is in some doubt; see the notes after the results.", "structure": {"cell": {"a": 7.293, "b": 7.25, "c": 10.212, "alpha": 113.13, "beta": 91.1, "gamma": 106.84}, "sites": [["Fr", "1a", 0, 0, 0], ["Fr", "2i", 0.3998, 0.756, 0.1746], ["Am", "2i", 0.2494, 0.4899, 0.61], ["Cl", "2i", 0.0407, 0.7658, 0.6327], ["Cl", "2i", 0.0988, 0.3527, 0.8142], ["Cl", "2i", 0.4859, 0.2459, 0.4978], ["Cl", "2i", 0.5315, 0.7497, 0.8478]], "relaxed_in": "r²SCAN+rVV10", "starting_structure": "a guess, made by putting other elements into another crystal's structure, with its cell estimated from like compounds, by learned potentials and a fit to DFT's volumes"}, "values": {"band_gap_eV": 0.15, "gap_type": "direct", "valence_top_at": "zone-boundary point k = (0.5, 0, 0)", "conduction_bottom_at": "zone-boundary point k = (0.5, 0, 0)", "least_direct_gap_eV": 0.15, "band_gap_with_spin_orbit_eV": null}, "ground_state": {"method": "r²SCAN+rVV10", "program": "our DFT code", "energy_above_hull_meV_per_atom": 35, "band_gap_eV": 0.0, "band_gap_with_spin_orbit_eV": 0.0, "magnetic_order": "ferromagnetic", "kind_of_order_is_decided_in_this_method": false}, "notes_on_the_results": {"notes": ["Both edges belong to the majority spin.", "The remaining notes are on the crystal's structure and ground state.", "The crystal's relaxation moved far from the starting structure.", "The magnetic order is undecided, since the lowest states are too close to rank with confidence.", "Spin–orbit coupling takes the ground state's density of states at the Fermi level from 0.57 to 0.71 per eV per atom."]}, "run_times": {"this_property": ["Our DFT code, HSE06 single point with band energies, 3 runs (13 atoms, 18 k-points, spin-polarised): from 15 min (bands at 7 k-points) to 21 min (bands at 9 k-points) on 32 vCPUs (Intel Xeon), summing to 52 min.", "Our DFT code, PBEsol+U single point, 2 runs (13 atoms, 8 k-points, spin-polarised): 37 to 55 s each on 4 vCPUs (Intel Xeon).", "Our DFT code, PBEsol+U search for the lowest filling of the orbitals (13 atoms, 8 k-points, spin-polarised, light settings): 3.8 min on 4 vCPUs (Intel Xeon).", "Together these used 28 vCPU-hours."]}}